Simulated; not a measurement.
{"formula": "TmLuCu2O2Se2", "space_group": "P4mm", "property": "refractive index and optical absorption", "method": {"name": "r²SCAN by independent particles, moved to HSE06's gap, without excitons, local fields, phonons or spin–orbit coupling", "program": "our DFT code", "known_error": "We have no test with 4f electrons held in the core, and in our tests on 54 other crystals with direct gaps over 1.2 eV, it missed the refractive index measured below the gap by 3% on average."}, "notes": ["The 4f electrons of Tm are held in the core, so every transition from or to them is missing, and the real crystal can absorb light below these onsets.", "r²SCAN puts lutetium's filled 4f level too high, so it may form the valence top here or mix into it, where a real crystal's doesn't.", "The onsets share the error of HSE06's gap. In our tests on 80 compounds of Cu or Ag, HSE06 missed the measured gap by 0.35 eV on average, and was usually too narrow.", "The remaining notes are on the crystal's structure and ground state.", "Tm is calculated as trivalent, with its 4f electrons held in the core, so their moment and levels are left out. Its PAW file is pslibrary's, regenerated with an added f projector that was set by agreement with VASP.", "Tm's empty 4f level may really lie below the conduction band, and narrow the gap.", "r²SCAN puts Cu's and Ag's filled d levels too high, so such a compound's gap is typically 0.6 to 1.1 eV too narrow, and can close."], "structure": {"cell": {"a": 3.804, "c": 8.73}, "sites": [["Tm", "1a", 0, 0, 0], ["Lu", "1b", 0.5, 0.5, 0.2494], ["Cu", "2c", 0.5, 0, 0.6247], ["O", "2c", 0.5, 0, 0.1247], ["Se", "1a", 0, 0, 0.4382], ["Se", "1b", 0.5, 0.5, 0.8107]], "relaxed_in": "r²SCAN", "starting_structure": "a calculated one from the Open Quantum Materials Database"}, "values": {"refractive_index_at_long_wavelengths": 2.61, "electronic_permittivity": 6.81, "refractive_index_at_589_nm": 2.8, "refractive_index_at_589_nm_by_polarisation": {"across c": 2.85, "along c": 2.7}, "birefringence_at_long_wavelengths": 0.077, "birefringence_at_589_nm": 0.151, "abbe_number": null, "onset_of_direct_absorption_at_1_per_μm_eV": 2.32, "onset_above_band_gap_eV": 0.05, "onset_of_direct_absorption_at_10_per_μm_eV": 3.52, "direct_absorption_at_589_nm_per_μm": 0, "efficiency_of_an_ideal_solar_cell_0.5_μm_thick_by_direct_absorption_percent": 15.1}, "ground_state": {"method": "r²SCAN", "program": "our DFT code", "energy_above_hull_meV_per_atom": 31, "magnetic_order_without_4f_moments": "none"}, "notes_on_the_results": {"notes": ["Every transition is moved up by 0.66 eV, which makes the least direct gap 2.28 eV, as in HSE06. That is also its band gap.", "The transition across r²SCAN's least direct gap, at Γ, is allowed: its Kane energy 2|p|²/m is 2.94 eV, as a mean over polarisations (4.4 across c and 0.00 along c). That is summed over the 2 transitions within about 0.03 eV of the lowest.", "Some polarisation reaches 1 per μm at 2.30 eV, and at 3.13 eV all of them do, a spread of 0.82 eV. By axis, it is first reached at 2.30 eV across c and 3.13 eV along c.", "Up to 9 eV, the mean ε₂, smoothed by 0.1 eV, has peaks of 9.7 at 5.1 eV, 7.6 at 5.7 eV and 12 at 7.0 eV.", "The mean index rises by 0.1707 from 656 to 486 nm, for an Abbe number of 10.6, which doesn't count, since the crystal absorbs at or near those wavelengths.", "Sunlight (AM1.5G) offers 9.3 mA/cm² above the band gap of 2.28 eV, of which a film 500 nm thick on a mirror, with no reflection at its front, absorbs 8.3. With only the radiative loss of a perfect absorber with that gap, a film's efficiency would be 15.1%."]}, "run_times": {"this_property": ["Our DFT code, HSE06 single point with band energies (8 atoms, 72 k-points, bands at 2 k-points): 44 s on 16 vCPUs (Intel Xeon).", "Our DFT code, r²SCAN single point with independent-particle optics (8 atoms, 128 k-points, 96 bands, k·p interpolation between the k-points): 59 s on 4 vCPUs (Intel Xeon).", "Our DFT code, r²SCAN single point with independent-particle optics (8 atoms, 128 k-points, 1 k-point for the optics, 23 empty bands): 28 s on 4 vCPUs (Intel Xeon).", "Together these used 18 vCPU-minutes."]}}